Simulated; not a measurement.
{"formula": "La3Si5", "space_group": "P-62c", "property": "orbital make-up of the electronic states", "method": {"name": "r²SCAN, with Löwdin's projections of the states", "program": "our DFT code", "known_error": "In our tests on 61 crystals, our DFT code and VASP agreed within 0.05 eV on a centre and 1 point on a share nine times in ten, but another choice of orbitals often changes a share by 10 to 60% of itself, and typically moves a centre by 0.1 eV, or by 0.3 for an early metal's d and 0.7 for a metal's p."}, "notes": ["Our DFT code projects the states on free atoms' orbitals, made orthogonal by Löwdin's method, and our own script averages over energy, so counts and shares are approximate.", "A shell's centre is the mean energy of the middle 80% of its filled states, over all its element's atoms, and its marks are the means around their 10% and 90% points. Its count includes its share of the bonds, so a formally empty shell has one too.", "Energies are from the Fermi level, and states are counted down to −12 eV, or −17 for La 5d and Si 3p. A shell may have gaps between its marks, so its centre is a mean and needn't be a level. Weight in a distant band can pull a mark far out, and the centre too.", "Densities of states are of both spins, and are converged to about 5%, except beside narrow peaks and in dips. Those at the Fermi level are averaged over about 0.1 eV, so beside a steep edge they take in its tail.", "The rest of the states lies in shells that aren't named, such as most elements' outer s, or in no orbital, as between the atoms. Most metals' empty p shells aren't projected on, so their neighbours' counts and shares take in part of that weight.", "The d shell of La is wide enough to take in part of the neighbours' states, so its weight in the filled states and at the Fermi level can be too high.", "The f shell of La is empty in the free atom, so its count is mixed in from other states, and its weight in the filled states and at the Fermi level depends much on the projection."], "values": {"filled_shells": {"La 5d": {"electrons_per_atom": 2.2, "centre_eV": -2.26, "lower_mark_eV": -7.7, "upper_mark_eV": -0.3}, "La 4f": {"electrons_per_atom": 0.2, "centre_eV": -1.69, "lower_mark_eV": -5.5, "upper_mark_eV": -0.2}, "Si 3p": {"electrons_per_atom": 2.8, "centre_eV": -3.09, "lower_mark_eV": -7.5, "upper_mark_eV": -1.1}}, "states_at_the_fermi_level_per_eV_per_atom": 0.35, "mean_states_per_eV_per_atom_in_ranges_from_the_fermi_level": {"−1.5 to 0 eV": 0.45, "−0.3 to 0 eV": 0.47, "0 to 0.3 eV": 0.26, "0 to 1.5 eV": 0.52}, "shares_at_the_fermi_level_percent": {"La 5d": 53, "Si 3p": 30, "La 4f": 7, "the rest": 10}, "states_at_the_fermi_level_per_eV_per_atom_of_its_element": {"La 5d": 0.49, "La 4f": 0.067, "Si 3p": 0.17}}, "structure": {"cell": {"a": 7.039, "c": 8.792}, "sites": [["La", "6g", 0.3337, 0, 0], ["Si", "2b", 0, 0, 0.25], ["Si", "2c", "1/3", "2/3", 0.25], ["Si", "6h", 0.3445, 0.3291, 0.25]], "relaxed_in": "r²SCAN", "starting_structure": "a calculated one, made by putting other elements into a structure from the Materials Project or the Crystallography Open Database and relaxing it with the learned potential PET-OMat"}, "ground_state": {"method": "r²SCAN", "program": "our DFT code", "energy_above_hull_meV_per_atom": 0, "magnetic_order": "none"}, "notes_on_the_results": {"notes": ["Within 1.5 eV of the Fermi level the density of states, per eV and atom and averaged over about 0.1 eV, is highest (0.87) at the upper end of that range. Within 1.5 eV of the Fermi level it is lowest (0.21) at −0.90 eV."]}, "run_times": {"this_property": ["Our DFT code, r²SCAN single point with density of states (16 atoms, 144 k-points, 968-point k-mesh for the density of states): 50 s on 16 vCPUs (AMD EPYC)."]}}